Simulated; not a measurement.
{"formula": "Sr2AuRhO6", "space_group": "C2/m", "property": "lattice thermal conductivity", "of": {"temperature_K": 300}, "method": {"name": "harmonic phonons by finite displacements in r²SCAN", "program": "Our DFT code for the forces and phonopy 4.13 for the interpolation, with our own scripts for the force constants and sums", "known_error": "In our tests of r²SCAN, 11 of 136 crystals with a measured structure had an imaginary mode, and in 7 crystals whose lowest mode was at 20i to 73i cm⁻¹, VASP's lay within 9 cm⁻¹ of it."}, "notes": ["Wavevectors q are in the reciprocal axes of the conventional cell.", "The values leave out spin–orbit coupling.", "The remaining notes are on the crystal's structure and ground state.", "The magnetic orders were compared without spin–orbit coupling, which is strong on Rh, and can change which is lowest.", "r²SCAN can choose the wrong magnetic order, or give one to a crystal that really has none."], "caution": "Some of these results are doubtful; see the notes after them.", "values": {"conductivity_W_per_m_K": null}, "structure": {"cell": {"a": 10.674, "b": 5.41, "c": 5.145, "beta": 111.67}, "sites": [["Sr", "4i", 0.2313, 0, 0.7111], ["Au", "2a", 0, 0, 0], ["Rh", "2d", 0, 0.5, 0.5], ["O", "4i", 0.3273, 0, 0.2266], ["O", "8j", 0.0773, 0.2467, 0.3068]], "relaxed_in": "r²SCAN", "starting_structure": "a calculated one from the Alexandria database"}, "ground_state": {"method": "r²SCAN", "program": "our DFT code", "energy_above_hull_meV_per_atom": 60, "magnetic_order": "antiferromagnetic", "kind_of_order_is_decided_in_this_method": false}, "notes_on_the_results": {"notes": ["No conductivity was calculated, since the Boltzmann equation needs every phonon to be real.", "With so small a gap the electrons are smeared by 0.15 eV, as a metal's are, which can put some of them across it.", "There are imaginary modes at 1 of the 6 wavevectors that were calculated. The lowest calculated mode is 38i cm⁻¹ at the zone-boundary point q = (1, 0, 0). It has 68% of its kinetic energy on Sr and 32% on O, and moves the atoms mostly along b. O moves furthest. So the crystal would distort at 0 K, unless zero-point motion prevents it. Heat can make such a structure stable, which harmonic phonons can't show.", "The remaining notes are on the crystal's structure and ground state.", "The magnetic order is undecided, since the lowest states are too close to rank with confidence.", "The gap depends on the order: in r²SCAN and on the same k-points, another state, with a net moment of 2.0 μB per formula unit, has a gap that is 0.11 eV narrower.", "Without a U, the gap in r²SCAN of a compound with moments on an open d shell can be several times too narrow."]}, "run_times": {"this_property": ["Our DFT code, r²SCAN single point, 97 runs (spin-polarised): from 17 s (20 atoms, 240 k-points) to 4.7 min (40 atoms, 120 k-points) on 16 vCPUs, summing to 2.5 h.", "phonopy, phonon spectrum and thermal properties from given force constants (10 atoms): 3 s on 4 vCPUs (Intel Xeon).", "phonopy, phonon density of states from given force constants (10 atoms): 3 s on 4 vCPUs (Intel Xeon).", "Together these used 39 vCPU-hours."]}}